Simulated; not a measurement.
{"formula": "ZnFe2V3O11", "space_group": "P-1", "property": "refractive index and optical absorption", "method": {"name": "r²SCAN+U by independent particles, moved to HSE06's gap, without excitons, local fields, phonons or spin–orbit coupling", "program": "dft", "known_error": "We have no test on magnets, and in our tests on 54 other crystals with direct gaps over 1.2 eV, it missed the refractive index measured below the gap by 3% on average."}, "notes": ["Those differ slightly, which adds to the error of any difference between the runs, and can by itself fail a check.", "In a magnet one shift for all transitions is crude, and those within an ion's own shell, which colour many such crystals, are missing.", "The onsets share the error of HSE06's gap. In our tests on 44 magnetic insulators of 3d metals, HSE06 missed the measured gap, mostly an edge of absorption, by 0.7 eV on average, and was usually too wide.", "Coordinates of k are in the reciprocal axes of the conventional cell.", "The remaining notes are on the crystal's structure and ground state.", "In our tests on oxides, the gap in r²SCAN with a U missed measured ones by 0.5 eV on average, and was about as often too wide as too narrow.", "r²SCAN+U can choose the wrong magnetic order, or give one to a crystal that really has none."], "caution": "Some of these results are doubtful; see the notes after them.", "structure": {"cell": {"a": 6.421, "b": 6.813, "c": 10.145, "alpha": 96.71, "beta": 103.4, "gamma": 101.2}, "sites": [["Zn", "2i", 0.198, 0.1742, 0.0104], ["Fe", "2i", 0.2608, 0.5086, 0.2735], ["Fe", "2i", 0.3249, 0.1212, 0.661], ["V", "2i", 0.1745, 0.9931, 0.3009], ["V", "2i", 0.1902, 0.5741, 0.6254], ["V", "2i", 0.2409, 0.6748, 0.9684], ["O", "2i", 0.1079, 0.1206, 0.7647], ["O", "2i", 0.1106, 0.5686, 0.7952], ["O", "2i", 0.1235, 0.8668, 0.0219], ["O", "2i", 0.1263, 0.5151, 0.4351], ["O", "2i", 0.2066, 0.0783, 0.4687], ["O", "2i", 0.2268, 0.4863, 0.0671], ["O", "2i", 0.2384, 0.1992, 0.2305], ["O", "2i", 0.3049, 0.8192, 0.652], ["O", "2i", 0.3571, 0.8306, 0.2925], ["O", "2i", 0.3838, 0.4302, 0.664], ["O", "2i", 0.4989, 0.2167, 0.0111]], "relaxed_in": "r²SCAN+U (U = 2.5 eV on Fe and 1 eV on V)", "starting_structure": "a calculated one from the Materials Project"}, "values": {"refractive_index_at_long_wavelengths": 2.34, "electronic_permittivity": 5.47, "refractive_index_at_589_nm": 2.34, "refractive_index_at_589_nm_by_polarisation": {"nearly perpendicular to the bc plane": 2.24, "at 17° from b": 2.34, "at 14° from c": 2.45}, "birefringence_at_long_wavelengths": 0.159, "birefringence_at_589_nm": 0.209, "abbe_number": null, "onset_of_direct_absorption_at_1_per_μm_eV": 1.16, "onset_above_band_gap_eV": 0.03, "onset_of_direct_absorption_at_10_per_μm_eV": 3.3, "direct_absorption_at_589_nm_per_μm": 0.45, "efficiency_of_an_ideal_solar_cell_0.5_μm_thick_by_direct_absorption_percent": 26.1}, "ground_state": {"method": "r²SCAN+U", "program": "dft", "energy_above_hull_meV_per_atom": 18, "magnetic_order": "antiferromagnetic"}, "notes_on_the_results": {"notes": ["Every transition is moved up by 0.42 eV, which makes the least direct gap 1.13 eV, as in HSE06. That is also its band gap, to within 0.02 eV.", "The transition across r²SCAN+U's least direct gap, at the zone-boundary point k = (0, 0.5, 0), is forbidden or nearly so: its Kane energy 2|p|²/m is under 0.01 eV. No transition at that point up to 3.0 eV higher has a mean Kane energy of 1 eV.", "Some polarisation reaches 1 per μm at 1.13 eV, and at 1.65 eV all of them do, a spread of 0.52 eV. The first polarisation lies at 42° from b and the last nearly perpendicular to the ab plane, 80° apart. In between, the strongest absorption falls back to 0.82 per μm, at 1.29 eV.", "Up to 8 eV, the mean ε₂, smoothed by 0.1 eV, has peaks of 1.4 at 1.4 eV and 5.6 at 5.2 eV.", "Light of 589 nm lies above the direct gap, so the index there is the real part of a complex one, which we haven't tested and which can change fast with the wavelength. The mean index rises by 0.1958 from 656 to 486 nm, for an Abbe number of 6.9, which doesn't count, since the crystal absorbs at or near those wavelengths.", "Sunlight (AM1.5G) offers 43.6 mA/cm² above the band gap of 1.12 eV, of which a film 500 nm thick on a mirror, with no reflection at its front, absorbs 34.4. With only the radiative loss of a perfect absorber with that gap, a film's efficiency would be 26.1%."]}, "run_times": {"this_property": ["HSE06 single point with band energies (34 atoms, 18 k-points, bands at 7 k-points, spin-polarised): 4.3 min on 16 vCPUs (AMD EPYC).", "PBEsol+U single point (34 atoms, 8 k-points, spin-polarised): 24 s on 4 vCPUs (AMD EPYC 9R45).", "PBEsol+U single point (34 atoms, 8 k-points, spin-polarised): 4 s on one H100 GPU.", "PBEsol+U search for the lowest filling of the orbitals (34 atoms, 8 k-points, spin-polarised, light settings): 7 s on one H100 GPU.", "HSE06 single point with band energies (34 atoms, 18 k-points, bands at 7 k-points, spin-polarised): 17 min on 16 vCPUs (AMD EPYC).", "r²SCAN+U single point with independent-particle optics (34 atoms, 112 k-points, 293 bands, k·p interpolation between the k-points, spin-polarised): 6.2 min on 16 vCPUs (AMD EPYC).", "r²SCAN+U single point with independent-particle optics (34 atoms, 112 k-points, 1 k-point for the optics, 93 empty bands, spin-polarised): 8.0 min on 16 vCPUs (AMD EPYC).", "Together these used 9.4 vCPU-hours and 11 s of an H100."]}}